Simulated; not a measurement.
{"material": "amorphous Hf₆₉Lu₂₄Zr₇ oxide", "nominal_atomic_percent": {"Hf": 23.96, "Lu": 8.33, "O": 65.28, "Zr": 2.43}, "how_its_cells_were_made": "The learned potential PET-MAD-S 1.6 cooled 6 melts of about 100 atoms (starting temperature 4300 to 4500 K) at 94 to 300 K/ps, with its pressure corrected to DFT's, to 45% of their starting temperature, and then to 300 K in a few ps. VASP, in r²SCAN+rVV10 without spin, then relaxed each glass's atoms and volume at 0 K. Springs kept the hot anions from pairing. So fast a quench leaves more disorder than a real glass has, and the composition may really crystallise or unmix.", "cell": "Number 1 of 6. One cell's values scatter about the glass's.", "atoms_in_the_cell": {"Hf": 24, "Lu": 8, "O": 66, "Zr": 3}, "structure": {"method": "A learned potential's quench, last relaxed in r²SCAN+rVV10 by our DFT code.", "cubic_cell_side_angstrom": 10.828, "positions_angstrom": {"Hf": [[8.83, 10.16, 9.58], [4.85, 9.33, 4.64], [8.21, 5.58, 4.83], [3.09, 6.57, 5.4], [7.45, 4.68, 1.69], [5.63, 3.46, 4.5], [10.77, 7.14, 10.37], [9.91, 4.05, 10.27], [8.23, 3.16, 6.88], [2.86, 0.75, 3.37], [10.46, 2.87, 3.49], [4.73, 2.62, 1.53], [0.02, 4.9, 6.16], [10.81, 1.05, 6.91], [6.88, 2.86, 9.85], [6.27, 0.5, 7.0], [1.57, 10.21, 10.07], [5.47, 6.7, 2.8], [3.28, 5.36, 0.68], [8.36, 0.82, 4.58], [10.45, 10.21, 2.11], [7.82, 1.14, 1.36], [2.82, 10.39, 6.76], [2.18, 8.31, 1.96]], "Lu": [[4.98, 9.98, 1.15], [0.4, 8.57, 4.78], [0.03, 5.93, 2.72], [7.24, 7.02, 10.27], [7.02, 8.31, 6.8], [4.31, 8.17, 8.98], [8.01, 8.71, 3.06], [5.21, 5.19, 7.48]], "O": [[0.53, 8.91, 0.58], [8.93, 5.17, 6.67], [5.92, 1.11, 0.65], [6.59, 2.89, 2.51], [6.54, 5.15, 3.66], [8.51, 3.65, 8.86], [5.83, 8.65, 10.49], [7.21, 6.82, 1.72], [4.82, 3.01, 10.16], [1.94, 1.41, 7.3], [1.61, 7.54, 9.3], [1.29, 9.85, 3.2], [5.13, 4.88, 1.63], [7.18, 0.13, 2.99], [8.01, 1.08, 10.04], [8.69, 3.06, 4.77], [6.82, 10.08, 5.36], [0.66, 4.33, 4.37], [9.0, 4.87, 3.05], [0.05, 3.76, 1.55], [9.43, 1.26, 2.63], [2.46, 1.22, 10.04], [5.09, 9.32, 6.92], [10.53, 1.34, 4.96], [6.35, 6.92, 8.25], [2.85, 9.71, 8.59], [10.15, 6.5, 4.91], [2.95, 3.59, 1.55], [6.52, 2.42, 7.94], [9.44, 9.9, 4.18], [10.44, 3.09, 7.01], [10.16, 8.07, 2.64], [10.62, 10.59, 8.86], [3.51, 0.97, 1.54], [3.79, 6.75, 7.31], [3.67, 9.65, 2.96], [8.69, 10.05, 0.94], [3.8, 7.08, 1.81], [9.07, 8.1, 9.69], [7.49, 9.93, 8.1], [7.59, 7.46, 4.85], [6.7, 4.45, 6.1], [6.89, 4.88, 10.5], [5.88, 8.72, 2.83], [3.96, 6.15, 9.79], [1.3, 1.87, 2.9], [0.82, 10.08, 6.3], [1.8, 7.08, 3.74], [4.22, 4.82, 5.23], [1.44, 6.47, 1.06], [3.4, 4.09, 7.78], [1.51, 6.04, 6.65], [9.49, 5.86, 0.52], [0.62, 0.49, 0.79], [0.14, 2.51, 9.99], [4.45, 0.9, 7.74], [2.89, 8.67, 5.53], [3.08, 9.26, 0.35], [4.22, 2.36, 3.57], [3.86, 0.26, 5.12], [0.05, 5.48, 9.07], [4.87, 7.29, 4.66], [8.34, 3.09, 0.68], [6.49, 1.83, 5.41], [8.6, 1.05, 6.75], [2.16, 4.24, 10.12]], "Zr": [[1.44, 2.41, 0.72], [3.4, 2.32, 8.68], [2.19, 5.68, 8.63]]}}, "density": {"method": "The volume that VASP's r²SCAN+rVV10 gave after the learned potential's quench.", "known_error": "It was 4% from the measured density (root mean square) in 45 oxide glasses and dense films.", "g_per_cm3": 9.17}, "thermal_conductivity": {"method": "Calculated by the harmonic theory of Allen and Feldman, in r²SCAN+rVV10 without spin, by our plane-wave PAW DFT code. That relaxed the cell's atoms again at its volume, to 0.003 eV/Å, and found its force constants by perturbation theory, at 500 eV and Γ. They were interpolated to 4×4×4 wavevectors, with the long-ranged forces of the Born charges. A mode's diffusivity sums its couplings to the others by the heat flux, and we gave that sum's delta function a Gaussian's standard deviation of 1.1 meV, which is four spacings of the lower half of the modes. The modes have Bose–Einstein statistics, and the structure is frozen at every temperature. Anharmonicity, the long free paths of sound waves, any electrons' heat and a film's interfaces are left out.", "known_error": "It usually reads low, and it failed its check on films. For about 55 bulk oxide glasses at room temperature, it gave a median 0.8 of the measured value, and 0.65 to 1.1 for eight in ten. About a quarter of those were measured as diffusivities, which we multiplied by our own heat capacities. For 19 oxide and nitride films the median was 0.8 too, but that range was 0.5 to 1.6, and it predicted the changes between one laboratory's films no better than assuming none. In–Zn and In–Ga–Zn oxides read 0.45 to 0.75, and no oxide of Hf or Zr could be checked. Other temperatures are nearly unchecked, and the cold values can be much lower still, as Si₃N₄'s was at 100 K.", "at_300_k_w_per_m_k": 0.811, "along_x_y_and_z_at_300_k_w_per_m_k": [0.817, 0.816, 0.799], "by_temperature_w_per_m_k": {"100 K": 0.404, "150 K": 0.553, "200 K": 0.668, "250 K": 0.751, "300 K": 0.811, "400 K": 0.884, "500 K": 0.925, "600 K": 0.949}}, "dielectric_response": {"method": "Perturbation theory in r²SCAN+rVV10 by our DFT code, on a shifted 2×2×2 mesh, with the ions' part from the harmonic modes at Γ. One soft mode can dominate that part in a cell.", "known_error": "These weren't themselves checked against measurements. In 356 oxide cells both constants were a median 2% above those of a method in VASP, whose static constant erred by about 25% against measured oxides. That one was 1.6 to 1.8 times too high for five of nine films with much La or Zr, and only 0.4 to 0.6 of the four highest measured constants, those of Nb₂O₅, SrTa₂O₆, LaLuO₃ and a bismuth borate.", "electronic_dielectric_constant": 4.33, "static_dielectric_constant": 21.0, "mean_born_charges_e": {"Hf": 4.89, "Lu": 3.76, "O": -2.47, "Zr": 5.1}}, "notes_on_the_results": {"remarks": ["1 of the 6 melts showed Bragg peaks at first, and ended amorphous only when cooled again, faster."]}, "run_times": ["r²SCAN+rVV10 relaxation, perturbation theory with a field and Allen–Feldman sums in our DFT code (101 atoms): 871 s on 16 vCPUs (AMD EPYC)."]}